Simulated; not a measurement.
{"material": "amorphous Hf₂Nb₂O₉ on 4H-SiC", "family": "amorphous insulators on GaN and silicon carbide", "design": {"channel": "4H-SiC", "host": "Hf", "guest": "Nb", "share": 0.5, "nitrogen": 0}, "what": "one periodic stack of amorphous Hf₂Nb₂O₉ and 4H-SiC(0001), with two interfaces", "formula": "Hf14Nb14C120H24O75Si120", "method": "Quenched from the melt with the learned potential PET-MAD, and partly relaxed in r²SCAN with the channel's inner planes held. The barriers use this stack's line-up, HSE06 edges for the channel, and dielectric-dependent PBE0 edges for the vibrating glass. The channel is two mirrored halves, whose backs are capped with hydrogen and face each other across a gap.", "check_against_measurements": {"summary": "Barriers for holes were compared with 18 photoemission values from three groups, mostly of simple oxides on GaN. A change of insulator within one group's values was 0.63 eV off, against 1.03 eV for predicting no change, but among the metal oxides alone it was hardly better than predicting no change. Barriers for electrons failed the same check (1.6 eV off, no better than no change), and oxynitrides, the interface's own dipole and the other properties are unchecked.", "properties": {"barrier for holes": {"bar": "missed, with an error in a change of 0.63 eV, where 0.5 was allowed and predicting no change gives 1.03", "least_change_taken_as_resolved": "0.65 eV"}}, "failed": {"barrier for electrons": "an error in a change of 1.63 eV, against a bar of 0.50 and 1.60 for predicting no change"}}, "known_limit": "Against 12 measured cases on GaN and SiC, ten of this method's conduction edges were within about 0.8 eV, as often high as low. MgO's was about 3 eV too low, and that of an oxide of Al and Ti 1.5 eV too high. So a change in the barrier for electrons between insulators was no better than predicting none.", "caveats": ["By our own rule, a cell is partly crystallised if its cations' strongest Bragg peak is over half a perfect crystal's. Glassy ones have 0.15 to 0.4 of it, and some lie between.", "The hybrid's gaps of these glasses can miss those of real films by about 2 eV either way. Silica's is 9.9 eV against a measured 8.9 (Afanas'ev and Stesmans, 2000), and MgO's barriers on GaN are 2.3 eV for holes and 0.1 for electrons, against a measured 1.2 and 2.8 (Supardan and colleagues, 2019)."], "against_photoemission": "This very pair wasn't compared. In the check's Al₂Hf₂O₇ on 4H-SiC, the insulator's conduction edge over the channel's valence edge is 0.24 eV below one group's measured value, and the barrier for holes is 1.01 eV above one group's measured value. In the check's HfO₂ on 4H-SiC, the insulator's conduction edge over the channel's valence edge is 0.23 eV above one group's measured value, and the barrier for holes is 0.57 eV above one group's measured value. This design may miss by another amount.", "quench_ps": 13.8, "partly_crystallised": false, "strongest_bragg_peak_of_the_cations": 0.294, "barriers_ev": {"electrons": -0.391, "holes": 2.741}, "r2scan_gap_at_one_k_point_ev": 1.114, "largest_force_left_ev_angstrom": 0.244, "structure_from_learned_potential": {"lattice_angstrom": [[9.228, 5.328, 0.0], [-9.228, 5.328, 0.0], [0.0, 0.0, 45.441]], "sites_fractional": [["Si", 0.997, 0.4992, 0.6049], ["Si", 0.1674, 0.8357, 0.6028], ["Si", 0.9995, 0.0023, 0.6025], ["Si", 0.1687, 0.3409, 0.6043], ["Si", 0.3404, 0.6717, 0.6026], ["Si", 0.3336, 0.1692, 0.6023], ["Si", 0.5007, 0.5032, 0.6015], ["Si", 0.6704, 0.8402, 0.6023], ["Si", 0.4998, 0.001, 0.6022], ["Si", 0.6652, 0.3372, 0.6039], ["Si", 0.8347, 0.6669, 0.6044], ["Si", 0.8364, 0.1693, 0.6022], ["C", 0.1674, 0.6666, 0.5908], ["C", 0.3341, 0.0028, 0.5886], ["C", 0.1673, 0.1711, 0.5902], ["C", 0.3341, 0.5033, 0.5887], ["C", 0.5032, 0.8376, 0.5882], ["C", 0.5, 0.3346, 0.5886], ["C", 0.6698, 0.6713, 0.5899], ["C", 0.8354, 0.0032, 0.5881], ["C", 0.6676, 0.1701, 0.5903], ["C", 0.833, 0.5008, 0.5895], ["C", 0.9998, 0.8347, 0.5898], ["C", 0.0015, 0.337, 0.5895], ["Si", 0.1664, 0.6661, 0.5484], ["Si", 0.3334, 0.0005, 0.5475], ["Si", 0.1667, 0.1677, 0.548], ["Si", 0.3329, 0.5003, 0.5475], ["Si", 0.5005, 0.8339, 0.5472], ["Si", 0.5002, 0.3333, 0.5475], ["Si", 0.6676, 0.6677, 0.548], ["Si", 0.8336, 0.0003, 0.5472], ["Si", 0.6669, 0.1676, 0.5481], ["Si", 0.8332, 0.5, 0.5481], ["Si", 0.9995, 0.8332, 0.548], ["Si", 0.0004, 0.3343, 0.548], ["C", 0.1667, 0.5, 0.5339], ["C", 0.3333, 0.8333, 0.5339], ["C", 0.1667, 1.0, 0.5339], ["C", 0.3333, 0.3333, 0.5339], ["C", 0.5, 0.6667, 0.5339], ["C", 0.5, 0.1667, 0.5339], ["C", 0.6667, 0.5, 0.5339], ["C", 0.8333, 0.8333, 0.5339], ["C", 0.6667, 1.0, 0.5339], ["C", 0.8333, 0.3333, 0.5339], ["C", 0.0, 0.6667, 0.5339], ["C", 0.0, 0.1667, 0.5339], ["Si", 0.1667, 0.5, 0.4923], ["Si", 0.3333, 0.8333, 0.4923], ["Si", 0.1667, 1.0, 0.4923], ["Si", 0.3333, 0.3333, 0.4923], ["Si", 0.5, 0.6667, 0.4923], ["Si", 0.5, 0.1667, 0.4923], ["Si", 0.6667, 0.5, 0.4923], ["Si", 0.8333, 0.8333, 0.4923], ["Si", 0.6667, 1.0, 0.4923], ["Si", 0.8333, 0.3333, 0.4923], ["Si", 0.0, 0.6667, 0.4923], ["Si", 0.0, 0.1667, 0.4923], ["C", 0.1667, 0.6667, 0.4784], ["C", 0.3333, 0.0, 0.4784], ["C", 0.1667, 0.1667, 0.4784], ["C", 0.3333, 0.5, 0.4784], ["C", 0.5, 0.8333, 0.4784], ["C", 0.5, 0.3333, 0.4784], ["C", 0.6667, 0.6667, 0.4784], ["C", 0.8333, 0.0, 0.4784], ["C", 0.6667, 0.1667, 0.4784], ["C", 0.8333, 0.5, 0.4784], ["C", 0.0, 0.8333, 0.4784], ["C", 0.0, 0.3333, 0.4784], ["Si", 0.1667, 0.6667, 0.4368], ["Si", 0.3333, 0.0, 0.4368], ["Si", 0.1667, 0.1667, 0.4368], ["Si", 0.3333, 0.5, 0.4368], ["Si", 0.5, 0.8333, 0.4368], ["Si", 0.5, 0.3333, 0.4368], ["Si", 0.6667, 0.6667, 0.4368], ["Si", 0.8333, 0.0, 0.4368], ["Si", 0.6667, 0.1667, 0.4368], ["Si", 0.8333, 0.5, 0.4368], ["Si", 0.0, 0.8333, 0.4368], ["Si", 0.0, 0.3333, 0.4368], ["C", 1.0, 0.5, 0.4231], ["C", 0.1667, 0.8333, 0.4231], ["C", 0.0, 0.0, 0.4231], ["C", 0.1667, 0.3333, 0.4231], ["C", 0.3333, 0.6667, 0.4231], ["C", 0.3333, 0.1667, 0.4231], ["C", 0.5, 0.5, 0.4231], ["C", 0.6667, 0.8333, 0.4231], ["C", 0.5, 1.0, 0.4231], ["C", 0.6667, 0.3333, 0.4231], ["C", 0.8333, 0.6667, 0.4231], ["C", 0.8333, 0.1667, 0.4231], ["Si", 1.0, 0.5, 0.3814], ["Si", 0.1667, 0.8333, 0.3814], ["Si", 0.0, 0.0, 0.3814], ["Si", 0.1667, 0.3333, 0.3814], ["Si", 0.3333, 0.6667, 0.3814], ["Si", 0.3333, 0.1667, 0.3814], ["Si", 0.5, 0.5, 0.3814], ["Si", 0.6667, 0.8333, 0.3814], ["Si", 0.5, 1.0, 0.3814], ["Si", 0.6667, 0.3333, 0.3814], ["Si", 0.8333, 0.6667, 0.3814], ["Si", 0.8333, 0.1667, 0.3814], ["C", 0.1667, 0.6667, 0.3676], ["C", 0.3333, 0.0, 0.3676], ["C", 0.1667, 0.1667, 0.3676], ["C", 0.3333, 0.5, 0.3676], ["C", 0.5, 0.8333, 0.3676], ["C", 0.5, 0.3333, 0.3676], ["C", 0.6667, 0.6667, 0.3676], ["C", 0.8333, 0.0, 0.3676], ["C", 0.6667, 0.1667, 0.3676], ["C", 0.8333, 0.5, 0.3676], ["C", 0.0, 0.8333, 0.3676], ["C", 0.0, 0.3333, 0.3676], ["H", 0.1667, 0.6667, 0.344], ["H", 0.3333, 0.0, 0.344], ["H", 0.1667, 0.1667, 0.344], ["H", 0.3333, 0.5, 0.344], ["H", 0.5, 0.8333, 0.344], ["H", 0.5, 0.3333, 0.344], ["H", 0.6667, 0.6667, 0.344], ["H", 0.8333, 0.0, 0.344], ["H", 0.6667, 0.1667, 0.344], ["H", 0.8333, 0.5, 0.344], ["H", 0.0, 0.8333, 0.344], ["H", 0.0, 0.3333, 0.344], ["Si", 0.9955, 0.4971, 0.9986], ["Si", 0.1668, 0.8339, 0.9994], ["Si", 0.9997, 0.9997, 0.9995], ["Si", 0.1655, 0.3333, 0.0014], ["Si", 0.332, 0.6693, 0.9997], ["Si", 0.3317, 0.1665, 0.9996], ["Si", 0.4987, 0.5014, 0.9991], ["Si", 0.6635, 0.8317, 0.999], ["Si", 0.5003, 0.0012, 0.0014], ["Si", 0.6661, 0.3311, 0.9997], ["Si", 0.8322, 0.6671, 0.9995], ["Si", 0.832, 0.1657, 0.9998], ["C", 0.1634, 0.6653, 0.0127], ["C", 0.3324, 0.0001, 0.0141], ["C", 0.1657, 0.1665, 0.0142], ["C", 0.3325, 0.5021, 0.0137], ["C", 0.4987, 0.8336, 0.0142], ["C", 0.4994, 0.3337, 0.0126], ["C", 0.6663, 0.6668, 0.0136], ["C", 0.832, 0.999, 0.0128], ["C", 0.6667, 0.1661, 0.0143], ["C", 0.8315, 0.5, 0.0133], ["C", 0.9999, 0.8328, 0.0133], ["C", 0.9978, 0.3327, 0.0139], ["Si", 0.1659, 0.6663, 0.0548], ["Si", 0.333, 1.0, 0.0554], ["Si", 0.1665, 0.1664, 0.0554], ["Si", 0.3334, 0.5007, 0.0553], ["Si", 0.4999, 0.8332, 0.0554], ["Si", 0.5, 0.3336, 0.0548], ["Si", 0.6667, 0.6667, 0.055], ["Si", 0.833, 0.9998, 0.0548], ["Si", 0.6668, 0.1666, 0.0556], ["Si", 0.8331, 0.5002, 0.055], ["Si", 0.0, 0.8331, 0.0551], ["Si", 0.9994, 0.3333, 0.0553], ["C", 0.1667, 0.5, 0.0691], ["C", 0.3333, 0.8333, 0.0691], ["C", 0.1667, 1.0, 0.0691], ["C", 0.3333, 0.3333, 0.0691], ["C", 0.5, 0.6667, 0.0691], ["C", 0.5, 0.1667, 0.0691], ["C", 0.6667, 0.5, 0.0691], ["C", 0.8333, 0.8333, 0.0691], ["C", 0.6667, 1.0, 0.0691], ["C", 0.8333, 0.3333, 0.0691], ["C", 0.0, 0.6667, 0.0691], ["C", 0.0, 0.1667, 0.0691], ["Si", 0.1667, 0.5, 0.1108], ["Si", 0.3333, 0.8333, 0.1108], ["Si", 0.1667, 1.0, 0.1108], ["Si", 0.3333, 0.3333, 0.1108], ["Si", 0.5, 0.6667, 0.1108], ["Si", 0.5, 0.1667, 0.1108], ["Si", 0.6667, 0.5, 0.1108], ["Si", 0.8333, 0.8333, 0.1108], ["Si", 0.6667, 1.0, 0.1108], ["Si", 0.8333, 0.3333, 0.1108], ["Si", 0.0, 0.6667, 0.1108], ["Si", 0.0, 0.1667, 0.1108], ["C", 0.1667, 0.6667, 0.1247], ["C", 0.3333, 0.0, 0.1247], ["C", 0.1667, 0.1667, 0.1247], ["C", 0.3333, 0.5, 0.1247], ["C", 0.5, 0.8333, 0.1247], ["C", 0.5, 0.3333, 0.1247], ["C", 0.6667, 0.6667, 0.1247], ["C", 0.8333, 0.0, 0.1247], ["C", 0.6667, 0.1667, 0.1247], ["C", 0.8333, 0.5, 0.1247], ["C", 0.0, 0.8333, 0.1247], ["C", 0.0, 0.3333, 0.1247], ["Si", 0.1667, 0.6667, 0.1662], ["Si", 0.3333, 0.0, 0.1662], ["Si", 0.1667, 0.1667, 0.1662], ["Si", 0.3333, 0.5, 0.1662], ["Si", 0.5, 0.8333, 0.1662], ["Si", 0.5, 0.3333, 0.1662], ["Si", 0.6667, 0.6667, 0.1662], ["Si", 0.8333, 0.0, 0.1662], ["Si", 0.6667, 0.1667, 0.1662], ["Si", 0.8333, 0.5, 0.1662], ["Si", 0.0, 0.8333, 0.1662], ["Si", 0.0, 0.3333, 0.1662], ["C", 1.0, 0.5, 0.18], ["C", 0.1667, 0.8333, 0.18], ["C", 0.0, 0.0, 0.18], ["C", 0.1667, 0.3333, 0.18], ["C", 0.3333, 0.6667, 0.18], ["C", 0.3333, 0.1667, 0.18], ["C", 0.5, 0.5, 0.18], ["C", 0.6667, 0.8333, 0.18], ["C", 0.5, 1.0, 0.18], ["C", 0.6667, 0.3333, 0.18], ["C", 0.8333, 0.6667, 0.18], ["C", 0.8333, 0.1667, 0.18], ["Si", 1.0, 0.5, 0.2216], ["Si", 0.1667, 0.8333, 0.2216], ["Si", 0.0, 0.0, 0.2216], ["Si", 0.1667, 0.3333, 0.2216], ["Si", 0.3333, 0.6667, 0.2216], ["Si", 0.3333, 0.1667, 0.2216], ["Si", 0.5, 0.5, 0.2216], ["Si", 0.6667, 0.8333, 0.2216], ["Si", 0.5, 1.0, 0.2216], ["Si", 0.6667, 0.3333, 0.2216], ["Si", 0.8333, 0.6667, 0.2216], ["Si", 0.8333, 0.1667, 0.2216], ["C", 0.1667, 0.6667, 0.2355], ["C", 0.3333, 0.0, 0.2355], ["C", 0.1667, 0.1667, 0.2355], ["C", 0.3333, 0.5, 0.2355], ["C", 0.5, 0.8333, 0.2355], ["C", 0.5, 0.3333, 0.2355], ["C", 0.6667, 0.6667, 0.2355], ["C", 0.8333, 0.0, 0.2355], ["C", 0.6667, 0.1667, 0.2355], ["C", 0.8333, 0.5, 0.2355], ["C", 0.0, 0.8333, 0.2355], ["C", 0.0, 0.3333, 0.2355], ["H", 0.1667, 0.6667, 0.2591], ["H", 0.3333, 0.0, 0.2591], ["H", 0.1667, 0.1667, 0.2591], ["H", 0.3333, 0.5, 0.2591], ["H", 0.5, 0.8333, 0.2591], ["H", 0.5, 0.3333, 0.2591], ["H", 0.6667, 0.6667, 0.2591], ["H", 0.8333, 0.0, 0.2591], ["H", 0.6667, 0.1667, 0.2591], ["H", 0.8333, 0.5, 0.2591], ["H", 0.0, 0.8333, 0.2591], ["H", 0.0, 0.3333, 0.2591], ["Nb", 0.9328, 0.912, 0.736], ["O", 0.9408, 0.094, 0.743], ["O", 0.6571, 0.3472, 0.6404], ["O", 0.1785, 0.8508, 0.6381], ["O", 0.8542, 0.105, 0.8134], ["O", 0.1619, 0.1755, 0.9103], ["O", 0.4957, 0.4947, 0.6367], ["Nb", 0.2884, 0.3974, 0.8227], ["O", 0.4968, 0.0008, 0.9647], ["O", 0.4106, 0.6281, 0.7383], ["O", 0.3764, 0.4751, 0.8544], ["O", 0.5227, 0.0599, 0.8247], ["O", 0.9077, 0.8986, 0.8519], ["O", 0.7207, 0.273, 0.7948], ["Hf", 0.5642, 0.5858, 0.722], ["O", 0.7326, 0.2406, 0.9014], ["Hf", 0.8291, 0.5018, 0.6673], ["O", 0.4875, 0.4089, 0.7477], ["O", 0.9562, 0.6092, 0.7013], ["O", 0.4957, 0.1464, 0.7451], ["Hf", 0.1057, 0.6033, 0.836], ["O", 0.3034, 0.9716, 0.9133], ["O", 0.2381, 0.6492, 0.6866], ["Nb", 0.8929, 0.2957, 0.8078], ["O", 0.6672, 0.6786, 0.9117], ["O", 0.4555, 0.81, 0.9138], ["Nb", 0.3619, 0.8726, 0.9377], ["O", 0.792, 0.4783, 0.9185], ["O", 0.0094, 0.9969, 0.964], ["Nb", 0.3732, 0.2192, 0.761], ["O", 0.6784, 0.8645, 0.6385], ["Nb", 0.3702, 0.6965, 0.772], ["O", 0.2274, 0.7428, 0.7517], ["Nb", 0.8266, 0.6696, 0.9212], ["O", 0.3813, 0.5577, 0.7954], ["O", 0.8005, 0.2998, 0.7004], ["Nb", 0.1634, 0.342, 0.9246], ["O", 0.4443, 0.9226, 0.6922], ["Hf", 0.5606, 0.0717, 0.7817], ["O", 0.6495, 0.4954, 0.6913], ["O", 0.533, 0.8736, 0.776], ["O", 0.0151, 0.7166, 0.8206], ["O", 0.0852, 0.4367, 0.72], ["O", 0.7435, 0.7568, 0.7402], ["Hf", 0.5012, 0.6656, 0.9361], ["O", 0.1901, 0.8968, 0.6975], ["O", 0.6461, 0.8193, 0.9637], ["O", 0.3198, 0.1561, 0.964], ["O", 0.3388, 0.6879, 0.9633], ["O", 0.9873, 0.0077, 0.6386], ["Hf", 0.6071, 0.1239, 0.7087], ["O", 0.9704, 0.345, 0.7698], ["O", 0.5518, 0.705, 0.6881], ["Nb", 0.8825, 0.0528, 0.6669], ["O", 0.0074, 0.2197, 0.6892], ["O", 0.0037, 0.3531, 0.9138], ["O", 0.1634, 0.3324, 0.9654], ["O", 0.6788, 0.318, 0.9642], ["Nb", 0.8233, 0.3171, 0.9382], ["Hf", 0.0395, 0.8143, 0.8667], ["Hf", 0.4752, 0.3568, 0.6673], ["O", 0.4885, 0.9878, 0.6384], ["O", 0.3728, 0.2777, 0.8042], ["O", 0.978, 0.4803, 0.9629], ["O", 0.7169, 0.1279, 0.7458], ["O", 0.1731, 0.3613, 0.6399], ["O", 0.0371, 0.8123, 0.7468], ["Hf", 0.1428, 0.8377, 0.786], ["O", 0.1134, 0.424, 0.8208], ["Hf", 0.1661, 0.0253, 0.9362], ["Hf", 0.1885, 0.4361, 0.6812], ["O", 0.5488, 0.3004, 0.8593], ["O", 0.2087, 0.1364, 0.7424], ["Nb", 0.1464, 0.719, 0.7119], ["O", 0.3396, 0.1689, 0.6392], ["O", 0.927, 0.9295, 0.6963], ["O", 0.1476, 0.7058, 0.8721], ["O", 0.492, 0.5127, 0.9637], ["Hf", 0.3297, 0.9953, 0.6646], ["Hf", 0.7453, 0.3984, 0.8747], ["O", 0.1813, 0.8451, 0.9629], ["O", 0.3766, 0.6896, 0.6382], ["Nb", 0.923, 0.2575, 0.7303], ["O", 0.3346, 0.0299, 0.7873], ["O", 0.9774, 0.4878, 0.641], ["O", 0.3563, 0.4154, 0.6926], ["O", 0.7027, 0.0062, 0.6863], ["O", 0.2025, 0.9872, 0.8451], ["O", 0.3253, 0.5049, 0.9134], ["O", 0.8353, 0.6726, 0.963], ["O", 0.8461, 0.6252, 0.8749], ["O", 0.8467, 0.1614, 0.6379], ["Nb", 0.5157, 0.8225, 0.6665], ["Nb", 0.9837, 0.0303, 0.8232], ["O", 0.4738, 0.183, 0.6875], ["O", 0.005, 0.8446, 0.9102], ["O", 0.8906, 0.4174, 0.8414], ["O", 0.838, 0.6523, 0.6402], ["O", 0.0239, 0.9535, 0.7901], ["Hf", 0.4013, 0.1397, 0.8346], ["O", 0.2488, 0.7253, 0.8045], ["O", 0.1353, 0.2009, 0.8363], ["O", 0.8297, 0.176, 0.9635]]}, "structure_after_r2scan": {"lattice_angstrom": [[9.228, 5.328, 0.0], [-9.228, 5.328, 0.0], [0.0, 0.0, 45.441]], "sites_fractional": [["Si", 0.9974, 0.4982, 0.6042], ["Si", 0.1676, 0.8334, 0.6025], ["Si", 0.9995, 0.9997, 0.6024], ["Si", 0.1683, 0.3379, 0.605], ["Si", 0.3388, 0.6689, 0.6026], ["Si", 0.3337, 0.1657, 0.6022], ["Si", 0.4998, 0.4996, 0.6022], ["Si", 0.6697, 0.8364, 0.6021], ["Si", 0.5005, 0.998, 0.6024], ["Si", 0.6664, 0.3356, 0.6033], ["Si", 0.8351, 0.6681, 0.6031], ["Si", 0.8362, 0.1664, 0.6028], ["C", 0.1675, 0.665, 0.5905], ["C", 0.3349, 0.0004, 0.5887], ["C", 0.1675, 0.1689, 0.5905], ["C", 0.3337, 0.5006, 0.5892], ["C", 0.5029, 0.8348, 0.5884], ["C", 0.4999, 0.3323, 0.5888], ["C", 0.668, 0.6681, 0.5897], ["C", 0.8348, 0.0007, 0.5883], ["C", 0.668, 0.1679, 0.5906], ["C", 0.8332, 0.5005, 0.5892], ["C", 0.0009, 0.834, 0.5893], ["C", 0.0013, 0.3344, 0.59], ["Si", 0.1665, 0.6658, 0.5482], ["Si", 0.3337, 0.0002, 0.5474], ["Si", 0.1667, 0.1674, 0.5481], ["Si", 0.3328, 0.4998, 0.5478], ["Si", 0.5005, 0.8335, 0.5472], ["Si", 0.5001, 0.3329, 0.5475], ["Si", 0.667, 0.667, 0.5478], ["Si", 0.8335, 0.0, 0.5472], ["Si", 0.6669, 0.1671, 0.548], ["Si", 0.8332, 0.4999, 0.5478], ["Si", 0.9999, 0.8333, 0.5477], ["Si", 0.0005, 0.3337, 0.5481], ["C", 0.1667, 0.5, 0.5339], ["C", 0.3333, 0.8333, 0.5339], ["C", 0.1667, 1.0, 0.5339], ["C", 0.3333, 0.3333, 0.5339], ["C", 0.5, 0.6667, 0.5339], ["C", 0.5, 0.1667, 0.5339], ["C", 0.6667, 0.5, 0.5339], ["C", 0.8333, 0.8333, 0.5339], ["C", 0.6667, 1.0, 0.5339], ["C", 0.8333, 0.3333, 0.5339], ["C", 0.0, 0.6667, 0.5339], ["C", 0.0, 0.1667, 0.5339], ["Si", 0.1667, 0.5, 0.4923], ["Si", 0.3333, 0.8333, 0.4923], ["Si", 0.1667, 1.0, 0.4923], ["Si", 0.3333, 0.3333, 0.4923], ["Si", 0.5, 0.6667, 0.4923], ["Si", 0.5, 0.1667, 0.4923], ["Si", 0.6667, 0.5, 0.4923], ["Si", 0.8333, 0.8333, 0.4923], ["Si", 0.6667, 1.0, 0.4923], ["Si", 0.8333, 0.3333, 0.4923], ["Si", 0.0, 0.6667, 0.4923], ["Si", 0.0, 0.1667, 0.4923], ["C", 0.1667, 0.6667, 0.4784], ["C", 0.3333, 0.0, 0.4784], ["C", 0.1667, 0.1667, 0.4784], ["C", 0.3333, 0.5, 0.4784], ["C", 0.5, 0.8333, 0.4784], ["C", 0.5, 0.3333, 0.4784], ["C", 0.6667, 0.6667, 0.4784], ["C", 0.8333, 0.0, 0.4784], ["C", 0.6667, 0.1667, 0.4784], ["C", 0.8333, 0.5, 0.4784], ["C", 0.0, 0.8333, 0.4784], ["C", 0.0, 0.3333, 0.4784], ["Si", 0.1667, 0.6667, 0.4368], ["Si", 0.3333, 0.0, 0.4368], ["Si", 0.1667, 0.1667, 0.4368], ["Si", 0.3333, 0.5, 0.4368], ["Si", 0.5, 0.8333, 0.4368], ["Si", 0.5, 0.3333, 0.4368], ["Si", 0.6667, 0.6667, 0.4368], ["Si", 0.8333, 0.0, 0.4368], ["Si", 0.6667, 0.1667, 0.4368], ["Si", 0.8333, 0.5, 0.4368], ["Si", 0.0, 0.8333, 0.4368], ["Si", 0.0, 0.3333, 0.4368], ["C", 1.0, 0.5, 0.4231], ["C", 0.1667, 0.8333, 0.4231], ["C", 0.0, 0.0, 0.4231], ["C", 0.1667, 0.3333, 0.4231], ["C", 0.3333, 0.6667, 0.4231], ["C", 0.3333, 0.1667, 0.4231], ["C", 0.5, 0.5, 0.4231], ["C", 0.6667, 0.8333, 0.4231], ["C", 0.5, 1.0, 0.4231], ["C", 0.6667, 0.3333, 0.4231], ["C", 0.8333, 0.6667, 0.4231], ["C", 0.8333, 0.1667, 0.4231], ["Si", 1.0, 0.5, 0.3814], ["Si", 0.1667, 0.8333, 0.3814], ["Si", 0.0, 0.0, 0.3814], ["Si", 0.1667, 0.3333, 0.3814], ["Si", 0.3333, 0.6667, 0.3814], ["Si", 0.3333, 0.1667, 0.3814], ["Si", 0.5, 0.5, 0.3814], ["Si", 0.6667, 0.8333, 0.3814], ["Si", 0.5, 1.0, 0.3814], ["Si", 0.6667, 0.3333, 0.3814], ["Si", 0.8333, 0.6667, 0.3814], ["Si", 0.8333, 0.1667, 0.3814], ["C", 0.1667, 0.6667, 0.3676], ["C", 0.3333, 0.0, 0.3676], ["C", 0.1667, 0.1667, 0.3676], ["C", 0.3333, 0.5, 0.3676], ["C", 0.5, 0.8333, 0.3676], ["C", 0.5, 0.3333, 0.3676], ["C", 0.6667, 0.6667, 0.3676], ["C", 0.8333, 0.0, 0.3676], ["C", 0.6667, 0.1667, 0.3676], ["C", 0.8333, 0.5, 0.3676], ["C", 0.0, 0.8333, 0.3676], ["C", 0.0, 0.3333, 0.3676], ["H", 0.1667, 0.6667, 0.344], ["H", 0.3333, 0.0, 0.344], ["H", 0.1667, 0.1667, 0.344], ["H", 0.3333, 0.5, 0.344], ["H", 0.5, 0.8333, 0.344], ["H", 0.5, 0.3333, 0.344], ["H", 0.6667, 0.6667, 0.344], ["H", 0.8333, 0.0, 0.344], ["H", 0.6667, 0.1667, 0.344], ["H", 0.8333, 0.5, 0.344], ["H", 0.0, 0.8333, 0.344], ["H", 0.0, 0.3333, 0.344], ["Si", 0.9955, 0.4964, 0.9993], ["Si", 0.1666, 0.833, 0.9999], ["Si", 0.9999, 0.9988, 0.9996], ["Si", 0.1656, 0.3328, 0.0014], ["Si", 0.3317, 0.668, 0.0003], ["Si", 0.3314, 0.1658, 0.9998], ["Si", 0.4986, 0.5007, 0.9995], ["Si", 0.6636, 0.8312, 0.9996], ["Si", 0.5, 0.0004, 0.0018], ["Si", 0.6657, 0.33, 0.0003], ["Si", 0.832, 0.6667, 0.0001], ["Si", 0.832, 0.1646, 0.0005], ["C", 0.1632, 0.6644, 0.0129], ["C", 0.3323, 0.9997, 0.0142], ["C", 0.1655, 0.1662, 0.0141], ["C", 0.3323, 0.5011, 0.0138], ["C", 0.4987, 0.833, 0.0144], ["C", 0.4993, 0.333, 0.0127], ["C", 0.6661, 0.6661, 0.0138], ["C", 0.8323, 0.9982, 0.0129], ["C", 0.6665, 0.1651, 0.0146], ["C", 0.8313, 0.4995, 0.0135], ["C", 0.9998, 0.8322, 0.0135], ["C", 0.9983, 0.3322, 0.014], ["Si", 0.1657, 0.666, 0.055], ["Si", 0.3329, 0.9998, 0.0555], ["Si", 0.1663, 0.1663, 0.0554], ["Si", 0.3333, 0.5005, 0.0553], ["Si", 0.4998, 0.8331, 0.0555], ["Si", 0.4999, 0.3334, 0.0549], ["Si", 0.6666, 0.6665, 0.0551], ["Si", 0.8331, 0.9996, 0.0549], ["Si", 0.6666, 0.1662, 0.0557], ["Si", 0.8329, 0.5, 0.0551], ["Si", 0.0, 0.833, 0.0552], ["Si", 0.9995, 0.3332, 0.0554], ["C", 0.1667, 0.5, 0.0691], ["C", 0.3333, 0.8333, 0.0691], ["C", 0.1667, 1.0, 0.0691], ["C", 0.3333, 0.3333, 0.0691], ["C", 0.5, 0.6667, 0.0691], ["C", 0.5, 0.1667, 0.0691], ["C", 0.6667, 0.5, 0.0691], ["C", 0.8333, 0.8333, 0.0691], ["C", 0.6667, 1.0, 0.0691], ["C", 0.8333, 0.3333, 0.0691], ["C", 0.0, 0.6667, 0.0691], ["C", 0.0, 0.1667, 0.0691], ["Si", 0.1667, 0.5, 0.1108], ["Si", 0.3333, 0.8333, 0.1108], ["Si", 0.1667, 1.0, 0.1108], ["Si", 0.3333, 0.3333, 0.1108], ["Si", 0.5, 0.6667, 0.1108], ["Si", 0.5, 0.1667, 0.1108], ["Si", 0.6667, 0.5, 0.1108], ["Si", 0.8333, 0.8333, 0.1108], ["Si", 0.6667, 1.0, 0.1108], ["Si", 0.8333, 0.3333, 0.1108], ["Si", 0.0, 0.6667, 0.1108], ["Si", 0.0, 0.1667, 0.1108], ["C", 0.1667, 0.6667, 0.1247], ["C", 0.3333, 0.0, 0.1247], ["C", 0.1667, 0.1667, 0.1247], ["C", 0.3333, 0.5, 0.1247], ["C", 0.5, 0.8333, 0.1247], ["C", 0.5, 0.3333, 0.1247], ["C", 0.6667, 0.6667, 0.1247], ["C", 0.8333, 0.0, 0.1247], ["C", 0.6667, 0.1667, 0.1247], ["C", 0.8333, 0.5, 0.1247], ["C", 0.0, 0.8333, 0.1247], ["C", 0.0, 0.3333, 0.1247], ["Si", 0.1667, 0.6667, 0.1662], ["Si", 0.3333, 0.0, 0.1662], ["Si", 0.1667, 0.1667, 0.1662], ["Si", 0.3333, 0.5, 0.1662], ["Si", 0.5, 0.8333, 0.1662], ["Si", 0.5, 0.3333, 0.1662], ["Si", 0.6667, 0.6667, 0.1662], ["Si", 0.8333, 0.0, 0.1662], ["Si", 0.6667, 0.1667, 0.1662], ["Si", 0.8333, 0.5, 0.1662], ["Si", 0.0, 0.8333, 0.1662], ["Si", 0.0, 0.3333, 0.1662], ["C", 1.0, 0.5, 0.18], ["C", 0.1667, 0.8333, 0.18], ["C", 0.0, 0.0, 0.18], ["C", 0.1667, 0.3333, 0.18], ["C", 0.3333, 0.6667, 0.18], ["C", 0.3333, 0.1667, 0.18], ["C", 0.5, 0.5, 0.18], ["C", 0.6667, 0.8333, 0.18], ["C", 0.5, 1.0, 0.18], ["C", 0.6667, 0.3333, 0.18], ["C", 0.8333, 0.6667, 0.18], ["C", 0.8333, 0.1667, 0.18], ["Si", 1.0, 0.5, 0.2216], ["Si", 0.1667, 0.8333, 0.2216], ["Si", 0.0, 0.0, 0.2216], ["Si", 0.1667, 0.3333, 0.2216], ["Si", 0.3333, 0.6667, 0.2216], ["Si", 0.3333, 0.1667, 0.2216], ["Si", 0.5, 0.5, 0.2216], ["Si", 0.6667, 0.8333, 0.2216], ["Si", 0.5, 1.0, 0.2216], ["Si", 0.6667, 0.3333, 0.2216], ["Si", 0.8333, 0.6667, 0.2216], ["Si", 0.8333, 0.1667, 0.2216], ["C", 0.1667, 0.6667, 0.2355], ["C", 0.3333, 0.0, 0.2355], ["C", 0.1667, 0.1667, 0.2355], ["C", 0.3333, 0.5, 0.2355], ["C", 0.5, 0.8333, 0.2355], ["C", 0.5, 0.3333, 0.2355], ["C", 0.6667, 0.6667, 0.2355], ["C", 0.8333, 0.0, 0.2355], ["C", 0.6667, 0.1667, 0.2355], ["C", 0.8333, 0.5, 0.2355], ["C", 0.0, 0.8333, 0.2355], ["C", 0.0, 0.3333, 0.2355], ["H", 0.1667, 0.6667, 0.2591], ["H", 0.3333, 0.0, 0.2591], ["H", 0.1667, 0.1667, 0.2591], ["H", 0.3333, 0.5, 0.2591], ["H", 0.5, 0.8333, 0.2591], ["H", 0.5, 0.3333, 0.2591], ["H", 0.6667, 0.6667, 0.2591], ["H", 0.8333, 0.0, 0.2591], ["H", 0.6667, 0.1667, 0.2591], ["H", 0.8333, 0.5, 0.2591], ["H", 0.0, 0.8333, 0.2591], ["H", 0.0, 0.3333, 0.2591], ["Nb", 0.9182, 0.8787, 0.7358], ["O", 0.9233, 0.0592, 0.7455], ["O", 0.6622, 0.3479, 0.6402], ["O", 0.178, 0.8445, 0.6379], ["O", 0.7916, 0.0656, 0.8122], ["O", 0.1607, 0.173, 0.9112], ["O", 0.495, 0.4863, 0.6376], ["Nb", 0.2415, 0.345, 0.8222], ["O", 0.4978, 0.9998, 0.9651], ["O", 0.4052, 0.5979, 0.7402], ["O", 0.3151, 0.386, 0.8564], ["O", 0.502, 0.035, 0.8271], ["O", 0.892, 0.874, 0.8474], ["O", 0.684, 0.2468, 0.7952], ["Hf", 0.5517, 0.5532, 0.722], ["O", 0.7331, 0.2381, 0.9026], ["Hf", 0.8331, 0.5155, 0.6644], ["O", 0.4774, 0.3758, 0.7478], ["O", 0.9551, 0.5842, 0.7007], ["O", 0.472, 0.1045, 0.7471], ["Hf", 0.0741, 0.5729, 0.8369], ["O", 0.3061, 0.9694, 0.9143], ["O", 0.2185, 0.6092, 0.689], ["Nb", 0.8513, 0.2649, 0.8097], ["O", 0.6673, 0.6789, 0.9119], ["O", 0.4592, 0.8113, 0.9145], ["Nb", 0.3624, 0.8691, 0.9387], ["O", 0.7898, 0.4768, 0.9202], ["O", 0.0102, 0.9951, 0.964], ["Nb", 0.3589, 0.1882, 0.7624], ["O", 0.6771, 0.8534, 0.6388], ["Nb", 0.3463, 0.656, 0.7729], ["O", 0.2285, 0.726, 0.7495], ["Nb", 0.8253, 0.6686, 0.922], ["O", 0.3439, 0.5134, 0.7977], ["O", 0.7979, 0.2658, 0.7083], ["Nb", 0.1668, 0.3423, 0.9245], ["O", 0.4279, 0.894, 0.6926], ["Hf", 0.5377, 0.0303, 0.7844], ["O", 0.6521, 0.4846, 0.691], ["O", 0.5038, 0.8259, 0.7832], ["O", 0.0094, 0.7102, 0.8216], ["O", 0.1002, 0.3858, 0.7266], ["O", 0.7327, 0.7223, 0.7403], ["Hf", 0.503, 0.6664, 0.9371], ["O", 0.183, 0.8851, 0.6955], ["O", 0.6474, 0.8196, 0.9642], ["O", 0.3197, 0.1554, 0.9642], ["O", 0.3382, 0.6852, 0.9638], ["O", 0.986, 1.0, 0.6386], ["Hf", 0.5967, 0.0926, 0.7121], ["O", 0.94, 0.3203, 0.7728], ["O", 0.539, 0.6847, 0.6894], ["Nb", 0.8733, 0.0348, 0.6664], ["O", 0.9997, 0.1945, 0.6891], ["O", 0.0067, 0.3547, 0.9144], ["O", 0.1647, 0.334, 0.9653], ["O", 0.6789, 0.3154, 0.9648], ["Nb", 0.826, 0.3169, 0.9398], ["Hf", 0.0338, 0.8064, 0.8666], ["Hf", 0.4809, 0.3427, 0.6665], ["O", 0.4902, 0.9812, 0.6387], ["O", 0.3527, 0.2453, 0.8047], ["O", 0.978, 0.4792, 0.9634], ["O", 0.687, 0.073, 0.7494], ["O", 0.1724, 0.3526, 0.641], ["O", 0.0289, 0.7804, 0.7431], ["Hf", 0.1237, 0.8012, 0.7836], ["O", 0.0739, 0.3802, 0.8252], ["Hf", 0.1679, 0.0235, 0.9367], ["Hf", 0.1833, 0.4046, 0.6838], ["O", 0.536, 0.2884, 0.8629], ["O", 0.1928, 0.1077, 0.7441], ["Nb", 0.1447, 0.7102, 0.7105], ["O", 0.3417, 0.1613, 0.6392], ["O", 0.9075, 0.9067, 0.6963], ["O", 0.1339, 0.6867, 0.8712], ["O", 0.4931, 0.5122, 0.964], ["Hf", 0.332, 0.9871, 0.664], ["Hf", 0.7323, 0.3908, 0.8777], ["O", 0.1804, 0.8423, 0.9633], ["O", 0.3711, 0.6847, 0.6385], ["Nb", 0.9182, 0.2305, 0.7344], ["O", 0.3056, 0.988, 0.7886], ["O", 0.9758, 0.4895, 0.6401], ["O", 0.3584, 0.3921, 0.6933], ["O", 0.691, 0.9876, 0.6864], ["O", 0.2075, 0.9906, 0.854], ["O", 0.3303, 0.5049, 0.9134], ["O", 0.835, 0.6736, 0.9634], ["O", 0.8397, 0.6168, 0.8756], ["O", 0.8424, 0.1529, 0.6387], ["Nb", 0.5127, 0.8061, 0.6668], ["Nb", 0.9151, 0.9744, 0.8149], ["O", 0.4801, 0.1687, 0.6881], ["O", 0.0037, 0.8401, 0.91], ["O", 0.8589, 0.3981, 0.8416], ["O", 0.8393, 0.6645, 0.6393], ["O", 0.9677, 0.8886, 0.7848], ["Hf", 0.3939, 0.1287, 0.8384], ["O", 0.2001, 0.6656, 0.801], ["O", 0.0815, 0.1385, 0.8224], ["O", 0.8304, 0.1742, 0.964]]}, "definitions": "The barrier for holes is the channel's valence edge less the insulator's, and that for electrons is the insulator's conduction edge less the channel's. By our own rule, the glass's valence edge passes over one filled level for every 20 anions, which in oxides usually puts it 0.2 to 0.7 eV under the highest, and with nitrogen can put it further. Its conduction edge passes over up to as many empty levels that are spread over fewer than ten atoms.", "run_times": ["r²SCAN and HSE06 on the channel's crystal (8 atoms): 8 s on 16 vCPUs (Intel Xeon).", "melt, quench and vibrations of the glass with PET-MAD, 6 runs (104 atoms): 812 to 905 s each on 4 vCPUs (Intel Xeon).", "r²SCAN relaxation of the glass in the DFT code, 6 runs (104 atoms): 256 to 833 s each on 16 vCPUs (AMD EPYC, Intel Xeon).", "levels of the glass in the DFT code, once with HSE06 and twice with dielectric-dependent PBE0, 6 runs (104 atoms): 394 to 778 s each on 16 vCPUs (AMD EPYC, Intel Xeon).", "melt and quench of the insulator on the channel with PET-MAD, 10 runs (271 atoms): 576 to 1,947 s each on 16 vCPUs (AMD EPYC, Intel Xeon).", "r²SCAN relaxation of the stack in the DFT code, 10 runs (367 atoms): 253 to 1,104 s each on 16 vCPUs (AMD EPYC, Intel Xeon)."]}